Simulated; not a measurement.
{"formula": "Mg4PtSi2", "space_group": "R-3m", "property": "optical response and colour of a metal", "method": {"name": "r²SCAN", "program": "dft", "known_error": "In our tests on 21 metals, its reflectance near 633 nm missed the measured one by 4 percentage points in the median, but by 19 to 28 in copper, TiN and AuAl₂, and in an earlier test by 38 in VN."}, "notes": ["The spectrum is that of independent particles, without local fields or spin–orbit coupling. The free electrons' damping isn't calculated, but taken as 0.1 eV. The transitions between bands are smeared by 0.1 eV, and their lifetimes, which would smooth peaks and dips, are left out.", "A reflectance is a flat surface's at normal incidence, and the colour is that of its mirror reflection in daylight. They and ε are means over polarisations. The film is free-standing and has that mean ε, and the sunlight is AM1.5G. The sphere is far smaller than the wavelength, and a value for a range is a mean over photon energy. The dip is the lowest clear local minimum from 390 to 750 nm, and its place is only rough.", "The lowest plasmon is taken as the first energy at which ε₁ rises through zero with an ε₂ under 2, or under 5 if that zero is sharp. The strongest peak of energy loss can lie far higher. Over 8 eV ε₁ often grazes zero, so the plasmon can be many eV wide, and another zero could have counted. Its energy hasn't been tested against measurement."], "values": {"unscreened_plasma_energy_of_free_electrons_eV": 4.55, "least_unscreened_plasma_energy_over_polarisations_eV": 3.96, "polarisation_of_plasmon_and_onset": "across c", "lowest_plasmon_eV": 13.55, "interband_onset_eV": null, "reflectance_percent": {"450 nm": 45, "550 nm": 41, "633 nm": 36, "650 nm": 36}, "permittivity_at_633_nm": {"ε1": 6.0, "ε2": 12}, "dip_in_reflectance": {"wavelength_nm": 630, "reflectance_percent": 36}, "interband_ε2": {"0.5 eV": 18, "0.75 eV": 22, "1 eV": 17, "1.25 eV": 12, "1.5 eV": 9.7, "2 eV": 11, "3 eV": 17, "5 eV": 5.9}, "colour_CIELAB": {"L*": 69, "a*": -2, "b*": -6, "C*": 7}, "sunlight_absorbed_by_an_opaque_piece_percent": 49, "daylight_through_a_10_nm_film_percent": 30, "width_of_hyperbolic_range_eV": 0.0, "absorption_of_a_small_sphere_in_water_um2_per_um3": {"400 to 700 nm": 13, "700 to 1350 nm": 12}, "mean_interband_ε2_from_800_to_2500_nm": 16}, "structure": {"cell": {"a": 4.397, "c": 25.255}, "sites": [["Mg", "6c", 0, 0, 0.2023], ["Mg", "6c", 0, 0, 0.3769], ["Pt", "3a", 0, 0, 0], ["Si", "6c", 0, 0, 0.0938]], "relaxed_in": "r²SCAN", "starting_structure": "a calculated one from the Alexandria database"}, "ground_state": {"method": "r²SCAN", "program": "dft", "energy_above_hull_meV_per_atom": 106, "magnetic_order": "none"}, "notes_on_the_results": {"notes": ["The free electrons' plasma energy is 4.55 eV (4.8 across c and 4.0 along c). The plasmon is given for light polarised across c, where the crystal conducts best. That polarisation's ε₁ first rises through zero at 1.66 eV, but with an ε₂ of 6.6 that is too damped to count as a plasmon. The lowest zero that is sharp, or has little loss, is the plasmon at 13.55 eV.", "Up to 8 eV, the mean ε₂ of the transitions between bands has local peaks of 22 at 0.8 eV, 18 at 2.8 eV and 13 at 4.0 eV. For light polarised across c, the ε₂ of the transitions between bands is already over 1 at 0.3 eV, the lowest energy that is looked at, so no onset is given. A clear window, in which it stays under 1 just above the plasmon, is looked for only where the plasmon lies under 5 eV.", "At 633 nm, by axis, ε is 3.4 + 6.6i across c and 11 + 22i along c. Depending on the polarisation, it reflects 29% across c and 50% along c, a contrast of 21 points.", "Between 0.5 and 5 eV, a small sphere of it in water absorbs with its most prominent peak at 1.51 eV, where its cross-section for each volume is 17 μm² per μm³ and ε is −2.2 + 6.8i for the polarisation that absorbs most. By 5 eV that cross-section has risen further, to 83. The sphere's plasmon needs ε₁ near −3.5 and a small ε₂.", "From 2.69 eV to 3.99 eV, ε₁ is negative for one polarisation and positive for another, and that is the widest of several such stretches. But to count as hyperbolic it has to be larger in size than ε₂ in both, and no such range is 0.05 eV wide. Within that stretch it comes nearest at 2.94 eV, where ε is 5.2 + 12i across c and −12 + 29i along c."]}, "run_times": {"this_property": ["r²SCAN single point with independent-particle optics (7 atoms, 400 k-points, 80 bands, k·p interpolation between the k-points): 62 s on 4 vCPUs (Intel Xeon)."]}}